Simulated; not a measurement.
{"formula": "Y3Bi2Sb", "space_group": "P-3m1", "property": "orbital make-up of the electronic states", "method": {"name": "r²SCAN+rVV10, with Löwdin's projections of the states", "program": "our DFT code", "known_error": "In our tests on 61 crystals, our DFT code and VASP agreed within 0.05 eV on a centre and 1 point on a share nine times in ten, but another choice of orbitals often changes a share by 10 to 60% of itself, and typically moves a centre by 0.1 eV, or by 0.3 for an early metal's d and 0.7 for a metal's p."}, "notes": ["Our DFT code projects the states on free atoms' orbitals, made orthogonal by Löwdin's method, and our own script averages over energy, so counts and shares are approximate.", "A shell's centre is the mean energy of the middle 80% of its filled states, over all its element's atoms, and its marks are the means around their 10% and 90% points. Its count includes its share of the bonds, so a formally empty shell has one too.", "Energies are from the Fermi level, and states are counted down to −17 eV. A shell may have gaps between its marks, so its centre is a mean and needn't be a level. Weight in a distant band can pull a mark far out, and the centre too.", "Densities of states are of both spins, and are converged to about 5%, except beside narrow peaks and in dips. Those at the Fermi level are averaged over about 0.1 eV, so beside a steep edge they take in its tail.", "The rest of the states lies in shells that aren't named, such as most elements' outer s, or in no orbital, as between the atoms. Most metals' empty p shells aren't projected on, so their neighbours' counts and shares take in part of that weight.", "The d shell of Y is wide enough to take in part of the neighbours' states, so its weight in the filled states and at the Fermi level can be too high.", "These states are calculated without spin–orbit coupling, which would split Bi 6p and Sb 5p."], "structure": {"cell": {"a": 4.419, "c": 10.85}, "sites": [["Y", "1a", 0, 0, 0], ["Y", "2d", "1/3", "2/3", 0.3378], ["Bi", "2d", "1/3", "2/3", 0.8316], ["Sb", "1b", 0, 0, 0.5]], "relaxed_in": "r²SCAN+rVV10", "starting_structure": "a calculated one from the Open Quantum Materials Database"}, "values": {"filled_shells": {"Y 4d": {"electrons_per_atom": 1.9, "centre_eV": null, "lower_mark_eV": null, "upper_mark_eV": -1.1}, "Bi 6s": {"electrons_per_atom": 1.6, "centre_eV": -10.81, "lower_mark_eV": -11.2, "upper_mark_eV": -10.2}, "Bi 6p": {"electrons_per_atom": 3.9, "centre_eV": -2.25, "lower_mark_eV": -3.6, "upper_mark_eV": -1.1}, "Sb 5s": {"electrons_per_atom": 1.5, "centre_eV": -9.3, "lower_mark_eV": -9.6, "upper_mark_eV": -8.6}, "Sb 5p": {"electrons_per_atom": 3.9, "centre_eV": -2.45, "lower_mark_eV": -3.8, "upper_mark_eV": -1.3}}, "states_at_the_fermi_level_per_eV_per_atom": 0.12, "mean_states_per_eV_per_atom_in_ranges_from_the_fermi_level": {"−1.5 to 0 eV": 0.38, "−0.3 to 0 eV": 0.1, "0 to 0.3 eV": 0.13, "0 to 1.5 eV": 0.31}, "shares_at_the_fermi_level_percent": {"Y 4d": 62, "Bi 6p": 25, "Sb 5p": 10, "the rest": 3}, "states_at_the_fermi_level_per_eV_per_atom_of_its_element": {"Y 4d": 0.14, "Bi 6s": 0.0, "Bi 6p": 0.088, "Sb 5s": 0.0, "Sb 5p": 0.07}}, "ground_state": {"method": "r²SCAN+rVV10", "program": "our DFT code", "energy_above_hull_meV_per_atom": 1, "magnetic_order": "none"}, "notes_on_the_results": {"notes": ["Part of Y 4d lies far down, among the s bands, which pull its lower mark down to −7.8 eV, and can pull its centre too, which comes out at −2.45 eV, so neither is given as a value.", "Within 1.5 eV of the Fermi level the density of states, per eV and atom and averaged over about 0.1 eV, is highest (1.07) at the lower end of that range. Within 1.5 eV of the Fermi level it is lowest (0.097) at −0.20 eV.", "The remaining notes are on the crystal's structure and ground state.", "Spin–orbit coupling takes the ground state's density of states at the Fermi level from 0.12 to 0.14 per eV per atom."]}, "run_times": {"this_property": ["Our DFT code, r²SCAN+rVV10 single point with density of states (6 atoms, 324 k-points, 1,734-point k-mesh for the density of states): 21 s on 16 vCPUs (AMD EPYC)."]}}